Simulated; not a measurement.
{"formula": "Hf3Ni7As4", "space_group": "C2/m", "property": "optical response and colour of a metal", "method": {"name": "r²SCAN", "program": "dft", "known_error": "In our tests on 21 metals, its reflectance near 633 nm missed the measured one by 4 percentage points in the median, but by 19 to 28 in copper, TiN and AuAl₂, and in an earlier test by 38 in VN."}, "notes": ["The spectrum is that of independent particles, without local fields or spin–orbit coupling. The free electrons' damping isn't calculated, but taken as 0.1 eV. The transitions between bands are smeared by 0.1 eV, and their lifetimes, which would smooth peaks and dips, are left out.", "A reflectance is a flat surface's at normal incidence, and the colour is that of its mirror reflection in daylight. They and ε are means over polarisations. The film is free-standing and has that mean ε, and the sunlight is AM1.5G. The sphere is far smaller than the wavelength, and a value for a range is a mean over photon energy.", "The lowest plasmon is taken as the first energy at which ε₁ rises through zero with an ε₂ under 2, or under 5 if that zero is sharp. The strongest peak of energy loss can lie far higher. Over 8 eV ε₁ often grazes zero, so the plasmon can be many eV wide, and another zero could have counted. Its energy hasn't been tested against measurement."], "structure": {"cell": {"a": 14.226, "b": 3.777, "c": 8.76, "beta": 125.44}, "sites": [["Hf", "2a", 0, 0, 0], ["Hf", "4i", 0.3241, 0, 0.3315], ["Ni", "2c", 0, 0, 0.5], ["Ni", "4i", 0.162, 0, 0.4293], ["Ni", "4i", 0.3123, 0, 0.9803], ["Ni", "4i", 0.4883, 0, 0.6969], ["As", "4i", 0.1097, 0, 0.8267], ["As", "4i", 0.3408, 0, 0.7425]], "relaxed_in": "r²SCAN", "starting_structure": "a guess, made by putting other elements into another crystal's structure, and relaxing or resizing it with learned potentials"}, "values": {"unscreened_plasma_energy_of_free_electrons_eV": 2.26, "least_unscreened_plasma_energy_over_polarisations_eV": 1.87, "polarisation_of_plasmon_and_onset": "in the direction in which the crystal conducts best", "lowest_plasmon_eV": 19.92, "interband_onset_eV": null, "reflectance_percent": {"450 nm": 46, "550 nm": 48, "633 nm": 51, "650 nm": 52}, "permittivity_at_633_nm": {"ε1": 4.4, "ε2": 21}, "interband_ε2": {"0.5 eV": 52, "0.75 eV": 35, "1 eV": 27, "1.25 eV": 26, "1.5 eV": 24, "2 eV": 20, "3 eV": 15, "5 eV": 9.4}, "colour_CIELAB": {"L*": 75, "a*": 2, "b*": 2, "C*": 3}, "sunlight_absorbed_by_an_opaque_piece_percent": 48, "daylight_through_a_10_nm_film_percent": 25, "width_of_hyperbolic_range_eV": 0.0, "absorption_of_a_small_sphere_in_water_um2_per_um3": {"400 to 700 nm": 13, "700 to 1350 nm": 4.7}, "mean_interband_ε2_from_800_to_2500_nm": 31}, "ground_state": {"method": "r²SCAN", "program": "dft", "energy_above_hull_meV_per_atom": 0, "magnetic_order": "none"}, "notes_on_the_results": {"notes": ["The free electrons' plasma energy is 2.26 eV (2.5 at 20° from c, 2.4 along b and 1.9 at 55° from a). The plasmon is given for light polarised in the direction in which the crystal conducts best. That polarisation's ε₁ first rises through zero at 0.72 eV, but with an ε₂ of 40 that is too damped to count as a plasmon. The lowest zero that is sharp, or has little loss, is the plasmon at 19.92 eV.", "For light polarised in the direction in which the crystal conducts best, the ε₂ of the transitions between bands is already over 1 at 0.3 eV, the lowest energy that is looked at, so no onset is given. A clear window, in which it stays under 1 just above the plasmon, is looked for only where the plasmon lies under 5 eV.", "At 633 nm, depending on the polarisation, the reflectance runs from 50 to 54%, a contrast of 4 points.", "The absorption of a small sphere of it in water has no strong, clear peak between 0.5 and 5 eV, but rises to 44 μm² per μm³ by 5 eV. The sphere's plasmon needs ε₁ near −3.5 and a small ε₂.", "From 6.24 eV to 6.87 eV, ε₁ is negative for one polarisation and positive for another, and that is the widest of several such stretches. But to count as hyperbolic it has to be larger in size than ε₂ in both, and no such range is 0.05 eV wide. Within that stretch it comes nearest at 6.70 eV, where ε is −0.98 + 8.9i at 61° from a and 1.0 + 9.3i at 26° from c."]}, "run_times": {"this_property": ["r²SCAN single point with independent-particle optics (14 atoms, 324 k-points, 162-point k-mesh for the optics, 243 bands, k·p interpolation between the k-points): 57 s on 16 vCPUs (AMD EPYC)."]}}